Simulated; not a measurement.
{"material": "amorphous Ge₄₀Sb₉Te₅₁", "nominal_atomic_percent": {"Ge": 40.0, "Sb": 9.0, "Te": 51.0}, "how_its_cells_were_made": "A learned potential (a NEP) cooled 6 melts of about 99 atoms (starting temperature 1200 K) at 0.7 to 6.3 K/ps, under 0.3 GPa, and another, PET-MAD, annealed them. VASP, in r²SCAN+rVV10 without spin, then relaxed each glass's atoms and volume at 0 K. The melts were cooled under a load, which was chosen to bring six trial glasses near their measured densities. So fast a quench leaves more disorder than a real glass has, and the composition may really crystallise or unmix.", "remarks": ["Some of these results are doubtful; see the notes after them."], "cells": 5, "density": {"method": "The volume that VASP's r²SCAN+rVV10 gave after the learned potential's quench.", "known_error": "It was about 4% under the measured density in 32 chalcogenide glasses and films.", "g_per_cm3": 5.62}, "thermal_conductivity": {"method": "Calculated by the harmonic theory of Allen and Feldman, in r²SCAN+rVV10 without spin, by our plane-wave PAW DFT code. That relaxed each cell's atoms again at its volume, to 0.003 eV/Å, and found its force constants by perturbation theory, at 300 eV and Γ. They were interpolated to 4×4×4 wavevectors, with the long-ranged forces of the Born charges. Those forces are left out in cells 2, 3, 4 and 5, where the filled and empty levels at that k-point, which may be a defect's, lie within 0.5 eV, and the levels there are smeared by 0.05 eV. A mode's diffusivity sums its couplings to the others by the heat flux, and we gave that sum's delta function a Gaussian's standard deviation of 0.3 to 0.32 meV, which is four spacings of the lower half of the modes. The modes have Bose–Einstein statistics, and the structure is frozen at every temperature. Anharmonicity, the long free paths of sound waves, any electrons' heat and a film's interfaces are left out.", "known_error": "It usually reads low, and it failed its check on changes. For about 35 chalcogenide glasses and films at room temperature, it gave a median of about 0.75 of the measured value, and 0.6 to 1.15 for eight in ten. Most bulk selenides read about 0.7, as did Ge₂Sb₂Te₅, the best-measured film, while one laboratory's films and two Te-rich glasses mostly read high. It followed the changes among bulk Ge–Ga–Se glasses, but among like tellurides it did worse than assuming none. Other temperatures are unchecked, and many such glasses soften or crystallise below 600 K.", "numerical_tests": "In tests on about ten chalcogenide cells, another k-point moved the value at 300 K by up to 4%, and the recommended 500 eV by about 1% at most. Leaving out the Born charges' forces lowered it by 2 to 6%. VASP's force constants, with our own sum, gave 7% more in one cell. Twice the atoms moved GeSe₂'s by −1 ± 3%.", "cautions": ["Some of these results are doubtful; see the notes after them."], "at_300_k_w_per_m_k": 0.174, "its_standard_error_over_the_cells": 0.007, "by_cell_at_300_k_w_per_m_k": {"1": 0.159, "2": 0.178, "3": 0.174, "4": 0.2, "5": 0.161}, "thermal_diffusivity_at_300_k_mm2_per_s": 0.134, "by_temperature_w_per_m_k": {"100 K": 0.162, "150 K": 0.169, "200 K": 0.172, "250 K": 0.174, "300 K": 0.174, "400 K": 0.175, "500 K": 0.176, "600 K": 0.176}, "notes_on_the_results": {"cautions": ["In cell 4, some interpolated modes away from Γ are imaginary, and are left out."]}}, "minimum_thermal_conductivity": {"method": "Cahill and Pohl's formula, for comparison, with the speeds of sound from Voigt's averages of VASP's r²SCAN+rVV10 elastic constants. For those a learned potential proposed how the ions follow a strain.", "known_error": "It reads high. For about 35 chalcogenides, the value at 300 K was a median 1.3 times the measured one, and 1.1 to 2.1 for eight in ten. Such cells' Young's moduli average about 14% under the measured ones, so the speeds are probably a little low.", "longitudinal_and_transverse_speeds_km_per_s": [2.59, 1.41], "at_300_k_w_per_m_k": 0.3, "at_high_temperature_w_per_m_k": 0.3}, "thermodynamics": {"method": "Our harmonic sums over the same r²SCAN+rVV10 modes of our DFT code, at constant volume.", "known_error": "They weren't checked against measurements. They leave out anharmonicity, expansion, the glass transition and the configurational entropy.", "heat_capacity_j_per_g_k": {"100 K": 0.189, "150 K": 0.213, "200 K": 0.223, "250 K": 0.228, "300 K": 0.231, "400 K": 0.233, "500 K": 0.235, "600 K": 0.236}, "vibrational_entropy_at_300_k_j_per_k_and_mole_of_atoms": 46.4, "zero_point_energy_mev_per_atom": 20.2}, "vibrations": {"method": "Our sums over the same harmonic r²SCAN+rVV10 modes and Allen–Feldman diffusivities of our DFT code, with the cells pooled. A participation ratio is 1 where all atoms share a mode's energy equally.", "known_error": "They weren't checked against measurements. In four cells of various glasses, VASP's wavenumbers agreed within about 5 cm⁻¹ (root mean square). So small a cell describes the lowest band poorly, and overstates a localised mode's participation ratio.", "columns": ["per cent of the modes", "their mean diffusivity in mm²/s", "per cent of the conductivity at 300 K", "their mean participation ratio at Γ", "per cent of the infrared intensity at Γ, by the Born charges of cell 1"], "by_wavenumber_per_cm": {"0 to 20": [2.3, 0.579, 10.0, 0.34, 1.5], "20 to 40": [9.8, 0.323, 24.1, 0.47, 5.3], "40 to 60": [15.0, 0.221, 25.3, 0.5, 7.1], "60 to 80": [15.2, 0.161, 18.6, 0.48, 9.2], "80 to 100": [10.5, 0.103, 8.2, 0.35, 8.0], "100 to 120": [6.5, 0.068, 3.3, 0.23, 14.2], "120 to 140": [7.9, 0.062, 3.6, 0.24, 15.4], "140 to 160": [9.2, 0.05, 3.4, 0.22, 15.1], "160 to 180": [9.0, 0.035, 2.3, 0.18, 11.3], "180 to 200": [5.4, 0.015, 0.6, 0.1, 3.8], "200 to 220": [4.4, 0.012, 0.4, 0.08, 5.0], "220 to 240": [3.4, 0.008, 0.2, 0.05, 3.7], "240 to 260": [1.1, 0.002, 0.0, 0.04, 0.1], "260 to 280": [0.3, 0.0, 0.0, 0.03, 0.4], "280 to 300": [0.1, 0.0, 0.0, 0.02, 0.0]}}, "notes_on_the_results": {"remarks": ["1 of the 6 melts showed Bragg peaks at first, and ended amorphous only when cooled again, faster.", "1 of the 6 melts ended with crystallites or stacked layers, and is left out."]}, "run_times": ["r²SCAN+rVV10 relaxation, perturbation theory with a field and Allen–Feldman sums in our DFT code (97 atoms): 1,034 s on 16 vCPUs (AMD EPYC).", "r²SCAN+rVV10 relaxation, perturbation theory and Allen–Feldman sums in our DFT code, 4 runs (97 to 103 atoms): 891 to 3,376 s each on 16 vCPUs (AMD EPYC)."]}